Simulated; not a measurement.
{"formula": "SrCrN3", "space_group": "P2_1/m", "property": "magnetocrystalline anisotropy and orbital moments", "method": {"name": "r²SCAN with spin–orbit coupling, in the projected form, by second variation, summed by tetrahedra", "program": "dft", "known_error": "On 20 ferromagnetic metals in our tests, given their measured structures and orders, it had the measured easy direction for 16 and the anisotropy constant within a factor of two for 10, but another order can reverse its sign. r²SCAN has no unique form for spins that can tilt. On 60 random magnets with small cells, in the DFT code but with smearing, older PAW data and coarser k-meshes, the spin–orbit part in its multicollinear form, which we trust less, differed from the projected form's by a median of 21%, and had the other sign for 6. In the projected form, second variation came within 10% of self-consistent runs for 56 of the 58 of those that had both."}, "notes": ["The anisotropy is for 0 K, and includes the dipolar energy. We haven't tested the orbital moments against measurements.", "An element's sites are numbered as they come in the structure.", "The remaining notes are on the crystal's structure and ground state.", "r²SCAN can give a metal moments that are too large, or that the real one lacks, and can choose the wrong order."], "caution": "The crystal's structure or ground state is in some doubt; see the notes after the results.", "values": {"anisotropy_constant_MJ_per_m3": 0.041, "anisotropy_energy_meV_per_magnetic_atom": 0.018, "easy_axis": "[0.52 0 1]", "hard_axis": "b", "direction_is_clear_of_the_k_point_error": true, "spin_magnetisation_T": 0.17, "orbital_moments_μB": {"spins along [0.52 0 1]": {"Cr": -0.009}, "spins along [1 0 −0.07]": {"Cr": -0.012}}}, "structure": {"cell": {"a": 4.095, "b": 5.594, "c": 6.178, "beta": 104.11}, "sites": [["Sr", "2e", 0.383, 0.25, 0.7352], ["Cr", "2e", 0.0919, 0.25, 0.182], ["N", "2a", 0, 0, 0], ["N", "2e", 0.5102, 0.25, 0.3395], ["N", "2e", 0.8339, 0.25, 0.3939]], "relaxed_in": "r²SCAN", "starting_structure": "a calculated one from the Alexandria database"}, "ground_state": {"method": "r²SCAN", "program": "dft", "energy_above_hull_meV_per_atom": 116, "magnetic_order": "ferromagnetic"}, "notes_on_the_results": {"notes": ["Spin–orbit coupling is added to the collinear state by second variation. In r²SCAN the spin moments within atomic spheres are Cr 1.09, N1 −0.16, N2 −0.08, N3 −0.09 μB.", "The easiest direction is [0.52 0 1]. Spins along [1 0 −0.07] cost 0.0178 meV per magnetic atom more, and along b, the hardest, 0.0779. The barrier between the first two is K = 0.041 MJ/m³, to within about 0.006 from the k-points and how they are summed.", "In meV per magnetic atom, the energy along [1 0 −0.07] less that along [0.52 0 1] is made of +0.0182 from spin–orbit coupling in second variation with smearing, +0.0008 from removing the smearing and −0.0012 from the dipolar fields between the atoms (without a sample's shape). Half the change in each element's spin–orbit energy is Sr +0.0014, Cr +0.0145, N +0.0020. That splits what two elements cause together equally between them, and would add up to the first part if second order were exact.", "Orbital moments are means over a site's atoms, projected on orthogonalised (Löwdin) atomic orbitals, in second variation, and positive where parallel to the atom's spin.", "The anisotropy field 2|K|/M would be 0.61 T and the hardness 1.34, but no field, magnetic hardness or energy product is given as a value where μ₀M is under 0.2 T.", "The dipolar part is summed over the spin density of the run without spin–orbit coupling. It leaves out each atom's field on itself, taking an atom to be all the points that lie nearest to it. With touching spheres as the atoms, it would be −0.0016 meV per magnetic atom, in place of −0.0012.", "In its projected form, r²SCAN sees the spin density only along the direction that is being tested, so a tilt of the spins away from that direction has no exchange field.", "The finest k-mesh has 2,400 points. The directions' energies are summed on it by tetrahedra, which have no smearing but converge more slowly with the k-mesh. The density, the spin and orbital moments and the elements' shares have a Gaussian smearing of 0.1 eV. The PAW data and the cutoff, of 561 eV, are the defaults of the DFT code.", "The remaining notes are on the crystal's structure and ground state.", "The ground state's bands, in r²SCAN, touch or overlap only slightly, and that functional can close a real gap."]}, "run_times": {"this_property": ["r²SCAN single point (10 atoms, 300 k-points, spin-polarised): 22 s on 4 vCPUs (Intel Xeon).", "NumPy and SciPy, dipolar sum over the spin density: 5 s on 4 vCPUs (Intel Xeon).", "r²SCAN single point with force-theorem magnetic anisotropy, continued from the converged state (10 atoms, 300 k-points, 2,400-point k-mesh for the non-self-consistent bands, spin-polarised): 3.9 min on 4 vCPUs (Intel Xeon).", "Together these used 17 vCPU-minutes."]}}